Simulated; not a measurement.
{"formula": "Na2Fe(AsO4)(CO3)", "space_group": "P2_1/m", "property": "Bader charges", "method": {"name": "r²SCAN+U (U = 2.5 eV on Fe), with Bader's analysis of the density", "program": "our DFT code", "known_error": "In our tests on over 100 crystals, our DFT code's and VASP's mean charges of an element differed by 0.01 e in the median, and by about 0.3 e at most, in perchlorates, where our DFT code's match a calculation with all the electrons."}, "notes": ["Sites are numbered by element in the order of the structure's list, and are given only where an element's atoms differ by 0.05 e or more.", "A Bader charge is not an oxidation state: in a salt it's usually smaller, and in an alloy it also counts how the atoms share the space.", "Our own script averages the atoms' charges, and gives any maximum of the density on a bond between two like atoms of a non-metal or metalloid to those atoms.", "The remaining notes are on the crystal's structure and ground state.", "In our tests on oxides, the gap in r²SCAN with a U missed measured ones by 0.5 eV on average, and was about as often too wide as too narrow.", "r²SCAN+U can choose the wrong magnetic order, or give one to a crystal that really has none."], "structure": {"cell": {"a": 5.265, "b": 6.707, "c": 8.993, "beta": 91.25}, "sites": [["Na", "4f", 0.2314, 0.0016, 0.2835], ["Fe", "2e", 0.788, 0.25, 0.148], ["C", "2e", 0.7221, 0.25, 0.4227], ["As", "2e", 0.2862, 0.25, 0.9248], ["O", "2e", 0.1548, 0.25, 0.0946], ["O", "2e", 0.5392, 0.25, 0.3211], ["O", "2e", 0.6085, 0.25, 0.9513], ["O", "2e", 0.6799, 0.25, 0.5585], ["O", "2e", 0.9476, 0.25, 0.3672], ["O", "4f", 0.1964, 0.048, 0.8274]], "relaxed_in": "r²SCAN+U (U = 2.5 eV on Fe)", "starting_structure": "a calculated one from the Materials Project"}, "values": {"mean_charges_e": {"Na": 0.9, "Fe": 1.97, "C": 2.37, "As": 2.85, "O": -1.28}, "charges_of_unlike_sites_e": {"O1": -1.28, "O2": -1.28, "O3": -1.28, "O4": -1.34, "O5": -1.28, "O6": -1.27}, "mean_basin_volumes_Å3": {"Na": 8.8, "Fe": 8.0, "C": 3.4, "As": 7.7, "O": 16.7}}, "ground_state": {"method": "r²SCAN+U", "program": "our DFT code", "energy_above_hull_meV_per_atom": 13, "magnetic_order": "antiferromagnetic"}, "notes_on_the_results": {"notes": ["The basins leave out 3% of the cell, where the density is under 0.001 electrons per bohr³."]}, "run_times": {"this_property": ["Our DFT code, r²SCAN+U single point with Bader charges (48 atoms, 60 k-points, spin-polarised): 2.7 min on 16 vCPUs (Intel Xeon)."]}}